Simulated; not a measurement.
{"formula": "Y5In2Te2", "space_group": "Cmce", "property": "a calculation that gave no result", "of": {"calculation": "a calculation of field gradients", "settings": {"element": "In", "spin_orbit": false}}, "method": {"name": "a calculation of field gradients, for the crystal as relaxed in r²SCAN+rVV10", "program": "dft"}, "notes": ["The remaining notes are on the crystal's structure and ground state.", "r²SCAN+rVV10 can give a metal moments that are too large, or that the real one lacks, and can choose the wrong order."], "structure": {"cell": {"a": 15.413, "b": 8.122, "c": 8.115}, "sites": [["Y", "4a", 0, 0, 0], ["Y", "16g", 0.1346, 0.1686, 0.3318], ["In", "8f", 0, 0.1286, 0.6277], ["Te", "8d", 0.2037, 0, 0]], "relaxed_in": "r²SCAN+rVV10", "starting_structure": "a calculated one from the Alexandria database"}, "ground_state": {"method": "r²SCAN+rVV10", "program": "dft", "energy_above_hull_meV_per_atom": 0, "magnetic_order": "ferromagnetic"}, "notes_on_the_results": {"notes": ["The electrons settled in another state when they were calculated again."]}, "run_times": {"this_calculation": ["r²SCAN+rVV10 single point with electric field gradients, 2 runs (18 atoms, 448 k-points, spin-polarised): 5.6 min each on 16 vCPUs (AMD EPYC)."]}}